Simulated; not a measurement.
{"formula": "ZnBeS2", "space_group": "Pna2_1", "property": "quasiparticle band gap", "method": {"name": "G₀W₀ from r²SCAN, without phonons or spin–orbit coupling, but for the values that name the coupling", "program": "dft", "known_error": "In our tests on 44 semiconductors without heavy atoms, none an oxide, G₀W₀ from r²SCAN missed the measured band gap by 0.15 eV on average, and was more often too wide."}, "notes": ["For the gap with spin–orbit coupling, each band edge is moved as the coupling moves it in r²SCAN.", "Excitons absorb light below this gap: by some tens of meV in a covalent semiconductor, by up to several tenths of an eV in an oxide, and by 1 to 4 eV where molecular ions or separate groups, such as NO₂⁻ or VO₄³⁻, hold them.", "The DFT code gives the quasiparticle levels, and our own scripts extrapolate them in plane waves and k-points and interpolate them onto a denser mesh of k-points.", "Coordinates of k are in the reciprocal axes of the conventional cell."], "caution": "Some of these results are doubtful; see the notes after them.", "structure": {"cell": {"a": 6.238, "b": 7.251, "c": 5.95}, "sites": [["Zn", "4a", 0.0877, 0.1239, 0], ["Be", "4a", 0.077, 0.6255, 0.0015], ["S", "4a", 0.0669, 0.6096, 0.6447], ["S", "4a", 0.0988, 0.1404, 0.6093]], "relaxed_in": "r²SCAN", "starting_structure": "a calculated one from the Alexandria database"}, "values": {"band_gap_eV": 5.25, "gap_type": "direct, or nearly so", "valence_top_at": "Γ", "conduction_bottom_at": "Γ", "least_direct_gap_eV": 5.25, "numerical_error_eV": 0.06, "quasiparticle_weight_at_valence_top": 0.79, "quasiparticle_weight_at_conduction_bottom": 0.82, "gap_between_the_same_states_in_r²SCAN_eV": 4.16, "gap_between_the_same_states_with_bare_exchange_eV": 11.5, "band_gap_with_spin_orbit_eV": 5.23, "least_direct_gap_with_spin_orbit_eV": 5.23}, "ground_state": {"method": "r²SCAN", "program": "dft", "energy_above_hull_meV_per_atom": 14, "band_gap_eV": 4.03, "magnetic_order": "none"}, "notes_on_the_results": {"notes": ["Other k-points, in another valley or along a flat band, lie so near an edge in energy that whether the gap is direct is too close to tell. Taken at face value, the conduction band is about as high at a point near k = (0, 0, 0.36) as at Γ.", "In r²SCAN the conduction-band bottom is at a point near k = (0, 0, 0.36), where G₀W₀'s band is too near its own bottom to tell which is lower.", "In r²SCAN, G₀W₀'s two edge states lie 0.14 eV farther apart than r²SCAN's own band edges.", "On 27 k-points, with the screening and the empty bands cut off at 100 eV, G₀W₀'s gap is an unconverged 5.16 eV. Extrapolating the mesh, from 8 and 27 points, changes that by +0.02 eV. Extrapolating the basis, by runs with harder PAW files and cutoffs of up to 260 eV on a coarser mesh, and by a remainder that is fitted to higher cutoffs in small cells, changes it by +0.07 eV. The numerical error is about ±0.06 eV, mostly from the basis."]}, "run_times": {"this_property": ["G₀W₀@r²SCAN quasiparticle energies with their ground state, 4 runs (16 atoms): from 10 s (2 k-points, 663 bands, 100 eV screening cutoff) to 36 s (2 k-points, 1,367 bands, 165 eV screening cutoff) on 4 vCPUs (AMD EPYC), summing to 1.8 min.", "G₀W₀@r²SCAN quasiparticle energies with their ground state, 2 runs (16 atoms): 26 s (3×3×3 k-mesh, 663 bands, 100 eV screening cutoff) and 36 s (2 k-points, 2,634 bands, 260 eV screening cutoff) on 16 vCPUs (AMD EPYC).", "r²SCAN single point with band energies, 2 runs (16 atoms, 36 k-points): 7 s (bands at 1 k-point) and 10 s (bands at 8 k-points) on 4 vCPUs (AMD EPYC).", "r²SCAN+SOC single point with band energies (16 atoms, 36 k-points, with a search for the band edges over many further k-points): 16 s on 16 vCPUs (AMD EPYC).", "Together these used 29 vCPU-minutes."]}}